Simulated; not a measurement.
{"material": "NbB₂ on diamond(111)", "family": "contacts to diamond", "design": {"semiconductor": "diamond", "face": "(111)", "contact": "NbB2", "termination": null}, "name": "NbB₂ on diamond(111)", "semiconductor": "diamond", "semiconductor_face": "(111)", "contact": "NbB2", "contact_structure": "AlB₂ type", "contact_space_group": "P6/mmm", "spin": "none, so any magnetic order is left out", "terminating_element": null, "segregated_element": null, "method": "Periodic cells of alternating semiconductor and contact, each with two interfaces and its own orientation of the contact, which takes the strain. The learned potential PET-MAD chose each cell's endings and arrangement. Our DFT code then relaxed all but the semiconductor's middle in r²SCAN (PAW, 480 eV). A barrier joins r²SCAN's Fermi level to the bulk's HSE06 band edges through the electrostatic potential in that middle, with spin–orbit coupling in the valence edge. It and the interface energy are means of the cell's two interfaces. The interface energy is against the bulk semiconductor and the strained contact, whose strain energy is the learned potential's, at the chemical potentials given, which are in the middle of any range that is left free, and against the pure element for any added atoms. That with no reservoir has each cell at the potentials that favour it least, of those that the two crystals allow. A relaxation has settled once its forces are under 0.12 eV/Å and the next step promises under 0.03 eV, or once they are under 0.35 eV/Å and two steps have gained under 0.03 eV.", "check_against_measurements": {"summary": "This method failed its comparison with measurements on such contacts. Against published hole barriers of 38 contacts on bare or terminated diamond, it was 0.62 eV off (root mean square), and 0.31 eV too high on average. The difference between two contacts or terminations was 0.66 eV off, which ties with the 0.67 eV of predicting none. Compounds and interface energies are unchecked. That comparison came before terminated faces were made to keep their order, and a rerun of most of those cases was no better. The calculated gap is 5.30 eV, against a measured 5.47 (as quoted by Baumann and Nemanich, Journal of Applied Physics 83, 2072, 1998). So these values are this method's, and aren't known to be a real contact's.", "properties": {}}, "notes": ["with one cell, the barrier is that of the arrangement found, and another search could give a different one", "every interface is clean and at 0 K; the search lets the outer 3 to 4 Å of each crystal mix, which for a reactive metal can take up most or all of the contact, as that may be only 11 Å thick", "the search is short and can miss the lowest arrangement, and the barriers have no image lowering or band bending", "the k-mesh is shifted to leave out the zone's centre, so states at a band's very edge aren't sampled; a negative barrier means that the Fermi level lies in the band, and its size is rough", "VASP supplied the band edges' small steps from the k-mesh to the true extrema, and the spin–orbit shift"], "electron_barrier_eV": 4.09, "hole_barrier_eV": 1.21, "hse06_band_gap_eV": 5.3, "interface_energy_J_per_m2": 2.96, "interface_energy_with_no_reservoir_J_per_m2": 3.87, "values_are": "means over the cells", "cells_without_a_result": 0, "barrier_standard_error_eV": 0.14, "barrier_standard_error_is": "from the 0.14 eV by which such a contact's cells usually scatter", "chemical_potentials_against_the_elements_eV": {"C": 0.0, "Nb": -1.13, "B": -0.57}, "cells": [{"contact_face": "(10-10)", "contact_strains_percent": [1.8, -5.9], "area_angstrom2": 49.4, "formula": "C162B50Nb30", "electron_barrier_eV": 4.09, "hole_barrier_eV": 1.21, "interface_energy_J_per_m2": 2.96, "k_mesh": [6, 2, 1], "largest_force_eV_per_angstrom": 0.303, "relaxation_settled": true, "thickest_mixed_layer_angstrom": 0.0, "contact_atoms": 80, "contact_atoms_over_3.6_angstrom_from_the_semiconductors": 60, "structure_from_the_learned_potential": {"lattice_angstrom": [[0.0, 4.361, 0.0], [-11.33, -2.18, 0.0], [-1.417, -0.905, 34.468]], "species": ["Nb", "Nb", "Nb", "Nb", "Nb", "B", "B", "B", "B", "B", "B", "B", "B", "B", "B", "Nb", "Nb", "Nb", "Nb", "Nb", "C", "C", "C", "C", "C", "C", "C", "C", "C", "C", "C", "C", "C", "C", "C", "C", "C", "C", "C", "C", "C", "C", "C", "C", "C", "C", "C", "C", "C", "C", "C", "C", "C", "C", "C", "C", "C", "C", "C", "C", "C", "C", "C", "C", "C", "C", "C", "C", "C", "C", "C", "C", "C", "C", "C", "C", "C", "C", "C", "C", "C", "C", "C", "C", "C", "C", "C", "C", "C", "C", "C", "C", "C", "C", "C", "C", "C", "C", "C", "C", "C", "C", "C", "C", "C", "C", "C", "C", "C", "C", "C", "C", "C", "C", "C", "C", "C", "C", "C", "C", "C", "C", "C", "C", "C", "C", "C", "C", "C", "C", "C", "C", "C", "C", "C", "C", "C", "C", "C", "C", "C", "C", "C", "C", "C", "C", "C", "C", "C", "C", "C", "C", "C", "C", "C", "C", "C", "C", "C", "C", "C", "C", "C", "C", "C", "C", "C", "C", "C", "C", "C", "C", "C", "C", "C", "C", "C", "C", "C", "C", "C", "C", "Nb", "Nb", "Nb", "Nb", "Nb", "B", "B", "B", "B", "B", "B", "B", "B", "B", "B", "Nb", "Nb", "Nb", "Nb", "Nb", "B", "B", "B", "B", "B", "B", "B", "B", "B", "B", "Nb", "Nb", "Nb", "Nb", "Nb", "B", "B", "B", "B", "B", "B", "B", "B", "B", "B", "Nb", "Nb", "Nb", "Nb", "Nb", "B", "B", "B", "B", "B", "B", "B", "B", "B", "B"], "cartesian_positions_angstrom": [[-8.163, 0.639, -13.176], [-5.915, 2.806, -13.168], [-10.449, -1.554, -13.167], [-3.636, 0.638, -13.162], [-1.375, 2.816, -13.157], [-8.192, -1.542, -12.261], [-10.428, 0.623, -12.239], [-3.646, 2.814, -12.23], [-1.386, 0.64, -12.221], [-5.907, 0.628, -12.225], [-9.317, 1.706, -11.38], [-7.035, -0.483, -11.374], [-4.785, 1.741, -11.354], [-0.236, 1.743, -11.353], [-2.509, 3.877, -11.351], [-4.77, -0.447, -10.433], [-0.222, 3.917, -10.426], [-9.247, -0.478, -10.423], [-7.119, 1.694, -10.416], [-2.521, 1.7, -10.377], [-3.775, 0.718, -8.496], [-1.262, 0.726, -8.494], [-10.102, -1.451, -8.496], [-6.267, 0.722, -8.491], [-7.567, 2.892, -8.484], [-8.806, 0.719, -8.488], [-5.046, 2.916, -8.453], [-2.512, 2.886, -8.456], [-11.324, 0.736, -8.444], [-0.013, 1.467, -8.001], [-8.817, -0.736, -8.005], [-7.548, 1.437, -8.0], [-5.024, 1.464, -8.008], [-10.068, 1.461, -7.991], [-2.52, 1.439, -7.985], [-1.263, 3.635, -7.985], [-3.772, -0.736, -7.995], [-6.303, -0.728, -7.997], [-0.006, 1.461, -6.424], [-10.059, 1.463, -6.421], [-5.024, 1.459, -6.432], [-8.817, -0.725, -6.425], [-7.546, 1.447, -6.422], [-6.302, -0.726, -6.432], [-1.264, 3.638, -6.414], [-3.774, -0.724, -6.424], [-2.525, 1.447, -6.412], [-5.036, 0.001, -5.922], [-6.29, 2.181, -5.92], [-8.801, 2.186, -5.916], [-10.071, 0.004, -5.913], [-7.553, -0.004, -5.916], [-3.775, 2.186, -5.908], [-2.521, 0.001, -5.908], [-1.268, 2.181, -5.919], [-11.331, 2.185, -5.91], [-5.035, 0.005, -4.374], [-6.291, 2.181, -4.37], [-8.809, 2.176, -4.367], [-2.518, -0.003, -4.365], [-3.778, 2.178, -4.363], [-10.073, -0.002, -4.364], [-11.331, -2.18, -4.362], [-7.548, 0.002, -4.367], [-1.262, 2.181, -4.371], [-5.034, 2.913, -3.854], [-2.52, 2.905, -3.849], [-3.776, 0.726, -3.85], [-0.003, 2.906, -3.852], [-1.262, 0.729, -3.85], [-8.811, 0.722, -3.852], [-10.069, -1.456, -3.853], [-6.289, 0.73, -3.85], [-7.552, -1.454, -3.854], [-5.036, 2.907, -2.313], [-2.518, 2.907, -2.313], [-3.777, 0.727, -2.313], [0.0, 2.907, -2.313], [-1.259, 0.727, -2.313], [-8.812, 0.727, -2.313], [-10.071, -1.454, -2.313], [-6.294, 0.727, -2.313], [-7.553, -1.454, -2.313], [-3.777, -0.727, -1.799], [-1.259, 3.634, -1.799], [-2.518, 1.454, -1.799], [-10.071, 1.454, -1.799], [0.0, 1.454, -1.799], [-7.553, 1.454, -1.799], [-8.812, -0.727, -1.799], [-5.036, 1.454, -1.799], [-6.294, -0.727, -1.799], [-3.777, -0.727, -0.257], [-1.259, 3.634, -0.257], [-2.518, 1.454, -0.257], [-10.071, 1.454, -0.257], [0.0, 1.454, -0.257], [-7.553, 1.454, -0.257], [-8.812, -0.727, -0.257], [-5.036, 1.454, -0.257], [-6.294, -0.727, -0.257], [-2.518, 0.0, 0.257], [0.0, 4.361, 0.257], [-1.259, 2.18, 0.257], [-8.812, 2.18, 0.257], [-10.071, 0.0, 0.257], [-6.294, 2.18, 0.257], [-7.553, 0.0, 0.257], [-3.777, 2.18, 0.257], [-5.036, 0.0, 0.257], [-2.518, 0.0, 1.799], [0.0, 4.361, 1.799], [-1.259, 2.18, 1.799], [-8.812, 2.18, 1.799], [-10.071, 0.0, 1.799], [-6.294, 2.18, 1.799], [-7.553, 0.0, 1.799], [-3.777, 2.18, 1.799], [-5.036, 0.0, 1.799], [-1.259, 0.727, 2.313], [-10.071, -1.454, 2.313], [0.0, 2.907, 2.313], [-7.553, -1.454, 2.313], [-8.812, 0.727, 2.313], [-5.036, 2.907, 2.313], [-6.294, 0.727, 2.313], [-2.518, 2.907, 2.313], [-3.777, 0.727, 2.313], [-1.261, 0.727, 3.854], [-10.074, -1.456, 3.849], [0.0, 2.908, 3.853], [-7.555, -1.451, 3.854], [-8.809, 0.722, 3.853], [-5.036, 2.916, 3.853], [-6.299, 0.729, 3.846], [-2.518, 2.914, 3.85], [-3.769, 0.728, 3.852], [-5.037, 1.456, 4.346], [-6.297, -0.72, 4.358], [-10.069, 1.452, 4.358], [-8.817, -0.731, 4.361], [-2.514, 1.462, 4.361], [-7.556, 1.455, 4.36], [-1.259, 3.635, 4.36], [-11.327, -0.728, 4.357], [-3.776, -0.724, 4.361], [-10.074, 1.45, 5.907], [-5.03, 1.469, 5.896], [-6.29, -0.725, 5.904], [-3.781, -0.719, 5.906], [-11.334, -0.726, 5.904], [-7.56, 1.451, 5.904], [-8.812, -0.728, 5.91], [-2.511, 1.456, 5.906], [-1.261, 3.637, 5.908], [-5.036, 0.02, 6.397], [-0.005, 0.006, 6.411], [-3.768, 2.186, 6.398], [-6.299, 2.178, 6.398], [-10.07, -0.002, 6.41], [-2.524, 0.004, 6.42], [-8.821, 2.176, 6.415], [-1.25, 2.182, 6.412], [-7.548, -0.003, 6.414], [-6.288, 2.183, 7.97], [-5.036, 0.018, 7.976], [-3.776, 2.188, 7.972], [-8.813, 2.182, 7.98], [-1.254, 2.188, 7.975], [-2.53, -0.009, 7.997], [-0.006, 0.017, 7.992], [-10.06, 0.014, 7.994], [-7.545, -0.011, 7.99], [-7.555, 2.9, 8.432], [-2.508, 2.899, 8.441], [-5.034, 2.93, 8.438], [-10.078, -1.442, 8.469], [-1.288, 0.738, 8.471], [-11.318, 0.739, 8.466], [-6.297, 0.731, 8.478], [-8.779, 0.733, 8.485], [-3.78, 0.737, 8.481], [-5.044, -0.25, 10.365], [-0.448, 4.115, 10.401], [-9.649, -0.252, 10.409], [-7.345, 1.893, 10.416], [-2.799, 1.897, 10.421], [-7.333, -0.298, 11.342], [-2.786, -0.295, 11.343], [-5.061, 1.93, 11.341], [-0.535, 1.927, 11.361], [-9.583, 1.921, 11.369], [-1.665, 0.82, 12.213], [-6.186, 0.807, 12.212], [-3.925, 2.994, 12.22], [-8.472, -1.355, 12.229], [-10.71, 0.809, 12.25], [-6.192, 2.993, 13.147], [-8.45, 0.821, 13.156], [-3.932, 0.809, 13.152], [-1.653, 3.002, 13.156], [-10.735, -1.37, 13.164], [-1.667, 0.819, 14.056], [-10.722, 0.812, 14.066], [-6.192, 0.813, 14.052], [-3.926, 2.991, 14.054], [-8.459, -1.363, 14.059], [-2.796, -0.275, 14.967], [-0.531, 1.906, 14.972], [-7.325, -0.276, 14.967], [-5.061, 1.906, 14.965], [-9.592, 1.907, 14.971], [-2.795, 1.906, 15.868], [-0.528, 4.089, 15.869], [-7.323, 1.906, 15.866], [-5.056, -0.273, 15.864], [-9.589, -0.274, 15.87], [-2.796, -0.274, 16.779], [-0.53, 1.907, 16.779], [-7.324, -0.274, 16.777], [-5.06, 1.906, 16.777], [-9.591, 1.906, 16.778], [-3.928, 2.997, 17.682], [-1.663, 0.817, 17.682], [-8.457, -1.365, 17.68], [-6.192, 0.816, 17.68], [-10.726, 0.817, 17.681], [-3.927, 0.817, 18.592], [-1.661, 2.999, 18.589], [-8.456, 0.816, 18.586], [-6.188, 2.999, 18.587], [-10.724, -1.362, 18.584], [-3.926, 2.997, 19.495], [-1.663, 0.818, 19.493], [-8.457, -1.364, 19.487], [-6.192, 0.817, 19.492], [-10.726, 0.816, 19.488], [-5.061, 1.912, 20.405], [-2.796, -0.271, 20.407], [-9.596, 1.911, 20.392], [-7.32, -0.277, 20.402], [-0.529, 1.905, 20.4]]}, "structure_relaxed_in_r2scan": {"lattice_angstrom": [[0.0, 4.361, 0.0], [-11.33, -2.18, 0.0], [-1.417, -0.926, 34.533]], "species": ["Nb", "Nb", "Nb", "Nb", "Nb", "B", "B", "B", "B", "B", "B", "B", "B", "B", "B", "Nb", "Nb", "Nb", "Nb", "Nb", "C", "C", "C", "C", "C", "C", "C", "C", "C", "C", "C", "C", "C", "C", "C", "C", "C", "C", "C", "C", "C", "C", "C", "C", "C", "C", "C", "C", "C", "C", "C", "C", "C", "C", "C", "C", "C", "C", "C", "C", "C", "C", "C", "C", "C", "C", "C", "C", "C", "C", "C", "C", "C", "C", "C", "C", "C", "C", "C", "C", "C", "C", "C", "C", "C", "C", "C", "C", "C", "C", "C", "C", "C", "C", "C", "C", "C", "C", "C", "C", "C", "C", "C", "C", "C", "C", "C", "C", "C", "C", "C", "C", "C", "C", "C", "C", "C", "C", "C", "C", "C", "C", "C", "C", "C", "C", "C", "C", "C", "C", "C", "C", "C", "C", "C", "C", "C", "C", "C", "C", "C", "C", "C", "C", "C", "C", "C", "C", "C", "C", "C", "C", "C", "C", "C", "C", "C", "C", "C", "C", "C", "C", "C", "C", "C", "C", "C", "C", "C", "C", "C", "C", "C", "C", "C", "C", "C", "C", "C", "C", "C", "C", "Nb", "Nb", "Nb", "Nb", "Nb", "B", "B", "B", "B", "B", "B", "B", "B", "B", "B", "Nb", "Nb", "Nb", "Nb", "Nb", "B", "B", "B", "B", "B", "B", "B", "B", "B", "B", "Nb", "Nb", "Nb", "Nb", "Nb", "B", "B", "B", "B", "B", "B", "B", "B", "B", "B", "Nb", "Nb", "Nb", "Nb", "Nb", "B", "B", "B", "B", "B", "B", "B", "B", "B", "B"], "cartesian_positions_angstrom": [[-8.172, 0.649, -13.186], [-5.916, 2.821, -13.184], [-10.446, -1.538, -13.177], [-3.639, 0.653, -13.17], [-1.38, 2.834, -13.183], [-8.187, -1.53, -12.24], [-10.436, 0.637, -12.227], [-3.651, 2.833, -12.221], [-1.384, 0.655, -12.23], [-5.901, 0.646, -12.22], [-9.31, 1.712, -11.362], [-7.035, -0.47, -11.359], [-4.789, 1.763, -11.347], [-0.242, 1.769, -11.349], [-2.503, 3.879, -11.354], [-4.76, -0.425, -10.436], [-0.245, 3.944, -10.434], [-9.253, -0.473, -10.435], [-7.108, 1.696, -10.423], [-2.512, 1.681, -10.416], [-3.775, 0.722, -8.498], [-1.258, 0.721, -8.51], [-10.095, -1.452, -8.495], [-6.268, 0.723, -8.496], [-7.573, 2.906, -8.483], [-8.808, 0.72, -8.484], [-5.045, 2.913, -8.464], [-2.522, 2.884, -8.456], [-11.316, 0.721, -8.469], [-0.011, 1.456, -8.014], [-8.818, -0.729, -7.99], [-7.556, 1.449, -8.007], [-5.026, 1.461, -8.019], [-10.068, 1.452, -8.003], [-2.517, 1.44, -7.988], [-1.264, 3.621, -8.005], [-3.77, -0.741, -7.992], [-6.305, -0.729, -8.01], [0.001, 1.452, -6.433], [-10.064, 1.454, -6.428], [-5.033, 1.448, -6.437], [-8.815, -0.733, -6.416], [-7.544, 1.451, -6.426], [-6.3, -0.728, -6.436], [-1.256, 3.631, -6.422], [-3.775, -0.726, -6.417], [-2.519, 1.441, -6.412], [-5.039, -0.002, -5.925], [-6.288, 2.18, -5.924], [-8.809, 2.174, -5.917], [-10.072, -0.0, -5.92], [-7.55, -0.002, -5.923], [-3.782, 2.177, -5.921], [-2.514, -0.009, -5.911], [-1.257, 2.174, -5.921], [-11.327, 2.18, -5.923], [-5.035, -0.001, -4.377], [-6.291, 2.184, -4.374], [-8.808, 2.174, -4.367], [-2.516, -0.002, -4.364], [-3.78, 2.176, -4.368], [-10.074, -0.001, -4.369], [-11.325, -2.181, -4.374], [-7.55, 0.003, -4.374], [-1.256, 2.181, -4.37], [-5.035, 2.909, -3.855], [-2.518, 2.903, -3.859], [-3.778, 0.722, -3.855], [-0.0, 2.909, -3.857], [-1.255, 0.727, -3.858], [-8.81, 0.719, -3.857], [-10.068, -1.456, -3.857], [-6.29, 0.73, -3.859], [-7.552, -1.451, -3.859], [-5.036, 2.907, -2.313], [-2.518, 2.907, -2.313], [-3.777, 0.727, -2.313], [0.0, 2.907, -2.313], [-1.259, 0.727, -2.313], [-8.812, 0.727, -2.313], [-10.071, -1.454, -2.313], [-6.294, 0.727, -2.313], [-7.553, -1.454, -2.313], [-3.777, -0.727, -1.799], [-1.259, 3.634, -1.799], [-2.518, 1.454, -1.799], [-10.071, 1.454, -1.799], [0.0, 1.454, -1.799], [-7.553, 1.454, -1.799], [-8.812, -0.727, -1.799], [-5.036, 1.454, -1.799], [-6.294, -0.727, -1.799], [-3.777, -0.727, -0.257], [-1.259, 3.634, -0.257], [-2.518, 1.454, -0.257], [-10.071, 1.454, -0.257], [0.0, 1.454, -0.257], [-7.553, 1.454, -0.257], [-8.812, -0.727, -0.257], [-5.036, 1.454, -0.257], [-6.294, -0.727, -0.257], [-2.518, 0.0, 0.257], [0.0, 4.361, 0.257], [-1.259, 2.18, 0.257], [-8.812, 2.18, 0.257], [-10.071, 0.0, 0.257], [-6.294, 2.18, 0.257], [-7.553, 0.0, 0.257], [-3.777, 2.18, 0.257], [-5.036, 0.0, 0.257], [-2.518, 0.0, 1.799], [0.0, 4.361, 1.799], [-1.259, 2.18, 1.799], [-8.812, 2.18, 1.799], [-10.071, 0.0, 1.799], [-6.294, 2.18, 1.799], [-7.553, 0.0, 1.799], [-3.777, 2.18, 1.799], [-5.036, 0.0, 1.799], [-1.259, 0.727, 2.313], [-10.071, -1.454, 2.313], [0.0, 2.907, 2.313], [-7.553, -1.454, 2.313], [-8.812, 0.727, 2.313], [-5.036, 2.907, 2.313], [-6.294, 0.727, 2.313], [-2.518, 2.907, 2.313], [-3.777, 0.727, 2.313], [-1.265, 0.725, 3.858], [-10.075, -1.451, 3.86], [-0.003, 2.911, 3.857], [-7.548, -1.45, 3.858], [-8.808, 0.726, 3.859], [-5.039, 2.909, 3.856], [-6.297, 0.728, 3.857], [-2.525, 2.914, 3.86], [-3.778, 0.727, 3.855], [-5.036, 1.456, 4.365], [-6.292, -0.725, 4.373], [-10.071, 1.454, 4.368], [-8.81, -0.728, 4.372], [-2.521, 1.458, 4.372], [-7.554, 1.458, 4.374], [-1.263, 3.633, 4.374], [-11.335, -0.724, 4.366], [-3.785, -0.723, 4.372], [-10.074, 1.452, 5.92], [-5.035, 1.462, 5.912], [-6.293, -0.728, 5.922], [-3.783, -0.721, 5.923], [-11.339, -0.725, 5.916], [-7.556, 1.452, 5.922], [-8.808, -0.725, 5.926], [-2.523, 1.449, 5.922], [-1.263, 3.637, 5.925], [-5.042, 0.016, 6.419], [-0.006, 0.004, 6.425], [-3.778, 2.183, 6.421], [-6.296, 2.176, 6.422], [-10.072, -0.002, 6.416], [-2.525, -0.003, 6.435], [-8.82, 2.177, 6.425], [-1.262, 2.181, 6.427], [-7.546, 0.001, 6.434], [-6.29, 2.19, 8.005], [-5.034, 0.011, 7.992], [-3.786, 2.189, 7.996], [-8.822, 2.178, 8.0], [-1.255, 2.178, 8.004], [-2.528, -0.007, 8.016], [0.001, 0.003, 8.007], [-10.071, 0.003, 7.989], [-7.549, -0.006, 8.015], [-7.57, 2.907, 8.466], [-2.512, 2.901, 8.464], [-5.033, 2.928, 8.458], [-10.078, -1.445, 8.483], [-1.286, 0.728, 8.496], [-11.318, 0.726, 8.483], [-6.299, 0.727, 8.506], [-8.793, 0.722, 8.498], [-3.777, 0.727, 8.503], [-5.058, -0.228, 10.415], [-0.466, 4.116, 10.423], [-9.649, -0.254, 10.435], [-7.33, 1.867, 10.433], [-2.814, 1.88, 10.435], [-7.33, -0.318, 11.346], [-2.784, -0.308, 11.346], [-5.07, 1.935, 11.351], [-0.538, 1.922, 11.357], [-9.592, 1.922, 11.36], [-1.672, 0.808, 12.218], [-6.19, 0.798, 12.227], [-3.921, 2.98, 12.219], [-8.466, -1.366, 12.224], [-10.716, 0.802, 12.238], [-6.194, 2.98, 13.18], [-8.457, 0.81, 13.174], [-3.934, 0.799, 13.168], [-1.657, 2.994, 13.182], [-10.731, -1.377, 13.183], [-1.664, 0.81, 14.077], [-10.728, 0.806, 14.077], [-6.195, 0.805, 14.074], [-3.929, 2.984, 14.072], [-8.462, -1.37, 14.074], [-2.797, -0.28, 14.989], [-0.526, 1.898, 14.992], [-7.322, -0.282, 14.989], [-5.061, 1.895, 14.989], [-9.594, 1.898, 14.993], [-2.797, 1.898, 15.893], [-0.526, 4.082, 15.897], [-7.326, 1.9, 15.892], [-5.054, -0.284, 15.895], [-9.59, -0.284, 15.896], [-2.795, -0.282, 16.798], [-0.53, 1.902, 16.797], [-7.325, -0.281, 16.796], [-5.061, 1.896, 16.795], [-9.594, 1.898, 16.796], [-3.929, 2.993, 17.734], [-1.664, 0.808, 17.733], [-8.46, -1.374, 17.732], [-6.195, 0.809, 17.732], [-10.726, 0.81, 17.733], [-3.937, 0.812, 18.634], [-1.664, 2.988, 18.637], [-8.464, 0.806, 18.632], [-6.193, 2.99, 18.636], [-10.729, -1.37, 18.634], [-3.929, 2.993, 19.54], [-1.668, 0.809, 19.54], [-8.463, -1.371, 19.538], [-6.193, 0.808, 19.541], [-10.726, 0.81, 19.537], [-5.061, 1.904, 20.458], [-2.795, -0.278, 20.456], [-9.592, 1.901, 20.452], [-7.325, -0.283, 20.452], [-0.527, 1.897, 20.455]]}}], "notes_on_the_results": {"notes": ["the search could add or remove atoms at the chemical potentials given, as if from a reservoir, and the interface energy includes what that gained; had the two crystals been their only source, with pure elements left over, the same cells would give 3.87 J/m², or less if those elements reacted in turn"]}, "run_times": ["structure search with the learned potential PET-MAD, 2 runs (119 to 242 atoms): 753 to 1,462 s each on 16 vCPUs (AMD EPYC, Intel Xeon).", "r²SCAN relaxation in our DFT code (242 atoms): 360 s on 16 vCPUs (AMD EPYC).", "r²SCAN single point in our DFT code (242 atoms): 314 s on 16 vCPUs (AMD EPYC)."]}